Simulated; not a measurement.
{"formula": "NaBaCe2(CO3)4F", "space_group": "P6_3/mmc", "property": "phonon spectrum", "method": {"name": "harmonic phonons by finite displacements in r²SCAN+U", "program": "The DFT code for the forces and phonopy 4.13 for the interpolation, with our own scripts for the force constants and sums", "known_error": "In our tests of r²SCAN on magnetic insulators, mostly with a U, the highest optical frequency at Γ, without any longitudinal shift, was typically 1% from the measured one and at worst 35% (17 crystals), and the entropy, which lacks the spins' part, up to 22% too low (4)."}, "notes": ["The force constants are from frozen waves at 4 distinct wavevectors, on a superlattice that is at least 10 Å across.", "The LO–TO splitting is from Born charges and ε∞ found by perturbation theory with PBEsol+U, on the crystal as relaxed in PBEsol+U, with a U of 4 eV on Ce, so the longitudinal modes and the highest frequency are less sure than the rest.", "The optical frequencies at Γ are without the shift of the longitudinal modes.", "The sums over the modes are given whether or not the crystal survives to each temperature, and leave out anharmonicity, thermal expansion and the spins' part.", "An instability between the calculated wavevectors could be missed, as could a weak one to a uniform strain.", "The Debye temperature is that of a Debye spectrum with the same mean frequency, and can lie far from the usual one, which rests on the sound waves.", "The dispersion's lines are in the reciprocal axes of the conventional cell, and run from Γ up to the wave that doubles the primitive cell. A point with * is interpolated, which is least sure for the lowest branches, and can make a real mode imaginary. At ζ = 0 the longitudinal modes have their shift for that direction. Only the lowest and the highest modes are listed, and … stands for the rest.", "The remaining notes are on the crystal's structure and ground state.", "In our tests on UO₂, CeO₂ and CeF₃, the gap in r²SCAN+U was about 1 to 3 eV too narrow (against the measured gaps in Chen and Kaltsoyannis, J. Phys. Chem. C 126, 11426, 2022; Lukens et al., Chemical Science, 2023; and Itoh et al., Journal of Luminescence, 2009).", "r²SCAN+U can choose the wrong magnetic order, or give one to a crystal that really has none."], "caution": "The crystal's structure or ground state is in some doubt; see the notes after the results.", "structure": {"cell": {"a": 5.099, "c": 22.933}, "sites": [["Na", "2c", "1/3", "2/3", 0.25], ["Ba", "2a", 0, 0, 0], ["Ce", "4f", "1/3", "2/3", 0.6465], ["C", "4e", 0, 0, 0.1775], ["C", "4f", "1/3", "2/3", 0.0665], ["O", "12k", 0.1452, 0.2904, 0.1763], ["O", "12k", 0.4788, 0.9576, 0.0652], ["F", "2d", "1/3", "2/3", 0.75]], "relaxed_in": "r²SCAN+U (U = 1 eV on Ce)", "starting_structure": "a calculated one from the Materials Project"}, "values": {"has_imaginary_modes": false, "highest_frequency_cm-1": 1553, "optical_frequencies_at_gamma_cm-1": [31, 31, 33, 33, 55, 55, 68, 69, 69, 75, 78, 78, 79, 79, 88, 88, 102, 102, 103, 103, 106, 125, 129, 129, 131, 131, 136, 136, 138, 138, 140, 152, 152, 153, 153, 168, 168, 179, 179, 180, 180, 186, 186, 186, 186, 191, 194, 194, 195, 195, 202, 206, 206, 213, 217, 217, 226, 226, 229, 229, 244, 244, 252, 253, 263, 268, 271, 271, 274, 274, 296, 300, 305, 394, 435, 686, 686, 686, 686, 687, 687, 687, 687, 708, 708, 708, 708, 710, 710, 710, 710, 847, 852, 859, 859, 870, 872, 872, 876, 1100, 1100, 1100, 1100, 1106, 1106, 1106, 1107, 1413, 1413, 1413, 1413, 1436, 1436, 1437, 1437, 1476, 1476, 1478, 1478, 1490, 1490, 1491, 1491], "highest_longitudinal_frequency_at_gamma_cm-1": 1553, "frequencies_at_zone_boundary_cm-1": {"A": [16, 16, 16, 16, 37, 37, 47, 47, 47, 47, 74, 74, 74, 74, 79, 79, 88, 88, 101, 101, 101, 101, 101, 101, 130, 130, 130, 130, 136, 136, 137, 137, 137, 137, 152, 152, 152, 152, 174, 174, 174, 174, 179, 179, 179, 179, 194, 194, 195, 195, 200, 200, 200, 200, 201, 201, 219, 219, 219, 219, 238, 238, 238, 238, 253, 253, 263, 263, 273, 273, 273, 273, 292, 292, 303, 303, 435, 435, 686, 686, 686, 686, 687, 687, 687, 687, 708, 708, 708, 708, 710, 710, 710, 710, 852, 852, 859, 859, 872, 872, 876, 876, 1100, 1100, 1100, 1100, 1106, 1106, 1107, 1107, 1413, 1413, 1413, 1413, 1437, 1437, 1437, 1437, 1477, 1477, 1477, 1477, 1491, 1491, 1491, 1491], "M": [28, 38, 66, 71, 72, 73, 76, 82, 83, 83, 83, 85, 86, 93, 99, 101, 109, 114, 118, 122, 123, 127, 138, 141, 149, 149, 151, 151, 160, 161, 162, 163, 168, 173, 176, 179, 180, 180, 181, 181, 183, 194, 194, 198, 199, 199, 201, 201, 212, 213, 215, 217, 218, 218, 225, 228, 230, 234, 235, 236, 237, 239, 240, 241, 244, 247, 259, 260, 262, 265, 271, 273, 285, 288, 307, 309, 364, 364, 683, 683, 684, 684, 691, 691, 699, 699, 710, 710, 711, 711, 726, 726, 729, 729, 845, 845, 857, 857, 865, 865, 866, 866, 1092, 1092, 1093, 1093, 1097, 1097, 1097, 1097, 1410, 1410, 1429, 1430, 1468, 1469, 1470, 1474, 1482, 1483, 1484, 1492, 1521, 1522, 1550, 1553], "L": [34, 34, 70, 70, 71, 71, 81, 81, 82, 82, 85, 85, 87, 87, 100, 100, 116, 116, 116, 116, 126, 126, 141, 141, 148, 148, 150, 150, 160, 160, 165, 165, 169, 169, 175, 175, 180, 180, 184, 184, 192, 192, 194, 194, 195, 195, 204, 204, 214, 214, 214, 214, 218, 218, 227, 227, 232, 232, 236, 236, 237, 237, 243, 243, 245, 245, 260, 260, 262, 262, 272, 272, 287, 287, 308, 308, 364, 364, 683, 683, 684, 684, 691, 691, 699, 699, 710, 710, 711, 711, 726, 726, 729, 729, 845, 845, 857, 857, 865, 865, 866, 866, 1092, 1092, 1093, 1093, 1097, 1097, 1097, 1097, 1410, 1410, 1429, 1429, 1469, 1469, 1470, 1470, 1482, 1482, 1488, 1488, 1521, 1521, 1551, 1551]}, "dispersion_cm-1": {"(ζ, 0, 0)": {"ζ = 0": [0, 0, 0, 31, 31, 33, 33, 55, 55, 68, 69, 70, 75, 78, 78, 79, 79, 88, 89, 102, 102, 103, "…", 1476, 1476, 1478, 1478, 1490, 1491, 1491, 1553], "ζ = 1/4*": [41, 47, 48, 57, 65, 66, 67, 68, 76, 78, 81, 82, 84, 88, 94, "…", 1487, 1498, 1509, 1536, 1553], "ζ = 1/2": [28, 38, 66, 71, 72, 73, 76, 82, 83, 83, 83, 85, 86, 93, 99, "…", 1492, 1521, 1522, 1550, 1553]}, "(ζ, ζ, 0)": {"ζ = 0": [0, 0, 0, 31, 31, 33, 33, 55, 55, 68, 69, 70, 75, 78, 78, 79, 79, 88, 89, 102, 102, 103, "…", 1476, 1476, 1478, 1478, 1490, 1491, 1491, 1553], "ζ = 1/3*": [29, 33, 71, 73, 81, 81, 85, 85, 85, 85, 98, 98, 111, 111, 117, 117, 127, 128, 130, 130, 133, 134, "…", 1457, 1496, 1496, 1503, 1503, 1518, 1518, 1525, 1525], "ζ = 1/2": [28, 38, 66, 71, 72, 73, 76, 82, 83, 83, 83, 85, 86, 93, 99, "…", 1492, 1521, 1522, 1550, 1553]}, "(0, 0, ζ)": {"ζ = 0": [0, 0, 0, 31, 31, 33, 33, 55, 55, 68, 69, 69, 75, 78, 78, 79, 79, 88, 89, 102, 102, 103, 103, 120, "…", 1437, 1437, 1476, 1476, 1478, 1478, 1490, 1490, 1491, 1491], "ζ = 1/4*": [8, 8, 19, 25, 25, 40, 40, 52, 52, 54, 71, 71, 77, 77, 79, 79, 87, 88, 88, 102, 102, 102, 102, 112, "…", 1437, 1437, 1476, 1476, 1478, 1478, 1490, 1490, 1491, 1491], "ζ = 1/2": [16, 16, 16, 16, 37, 37, 47, 47, 47, 47, 74, 74, 74, 74, 79, 79, 88, 88, 101, 101, 101, 101, 101, 101, 130, 130, 130, 130, 136, 136, 137, 137, 137, 137, 152, 152, 152, 152, 174, 174, 174, 174, 179, 179, 179, 179, 194, 194, "…", 1107, 1107, 1413, 1413, 1413, 1413, 1437, 1437, 1437, 1437, 1477, 1477, 1477, 1477, 1491, 1491, 1491, 1491]}}, "density_of_states": {"bin_width_cm-1": 100, "percent_of_modes": [12, 25, 21, 3, 0, 0, 6, 6, 6, 0, 5, 1, 0, 0, 10, 3]}, "mean_frequency_cm-1": 511, "mean_frequency_by_element_cm-1": {"Na": 188, "Ba": 85, "Ce": 130, "C": 1014, "O": 495, "F": 201}, "debye_temperature_of_the_mean_frequency_K": 980, "widest_gap_cm-1": 303, "branch_groups": [{"branches": 76, "range_cm-1": [0, 310], "kinetic_energy_percent": {"O": 56, "Ce": 16}}, {"branches": 2, "range_cm-1": [362, 435], "kinetic_energy_percent": {"F": 80, "O": 14}}, {"branches": 8, "range_cm-1": [683, 699], "kinetic_energy_percent": {"O": 91}}, {"branches": 8, "range_cm-1": [708, 729], "kinetic_energy_percent": {"O": 92}}, {"branches": 4, "range_cm-1": [844, 859], "kinetic_energy_percent": {"C": 78, "O": 22}}, {"branches": 4, "range_cm-1": [865, 877], "kinetic_energy_percent": {"C": 78, "O": 22}}, {"branches": 8, "range_cm-1": [1091, 1107], "kinetic_energy_percent": {"O": 100}}, {"branches": 16, "range_cm-1": [1410, 1553], "kinetic_energy_percent": {"C": 72, "O": 27}}], "zero_point_energy_meV_per_atom": 95.0, "vibrational_free_energy_meV_per_atom": {"50 K": 95, "100 K": 93, "200 K": 81, "298 K": 63, "600 K": -23, "1000 K": -189}, "vibrational_entropy_J_per_K_mol_atoms": {"50 K": 1.9, "100 K": 6.5, "200 K": 14.6, "298 K": 20.7, "600 K": 33.8, "1000 K": 45.1}, "isochoric_heat_capacity_J_per_K_mol_atoms": {"50 K": 4.0, "100 K": 9.3, "200 K": 14.0, "298 K": 16.5, "600 K": 20.9, "1000 K": 23.1}, "isochoric_specific_heat_at_298_K_J_per_g_K": 0.496, "mean_on_site_force_constant_N_per_m": {"Na": 54, "Ba": 69, "Ce": 180, "C": 905, "O": 388, "F": 63}, "rms_displacement_along_one_axis_at_298_K_Å": {"Na": 0.143, "Ba": 0.098, "Ce": 0.078, "C": 0.087, "O": 0.114, "F": 0.207}, "rms_displacement_along_one_axis_at_0_K_Å": {"Na": 0.069, "Ba": 0.04, "Ce": 0.034, "C": 0.052, "O": 0.065, "F": 0.086}, "rms_displacement_by_axis_at_298_K_Å": {"Na": {"c": 0.101, "perpendicular to c": 0.159}, "Ba": {"c": 0.103, "perpendicular to c": 0.096}, "Ce": {"c": 0.078, "perpendicular to c": 0.078}, "C": {"c": 0.093, "perpendicular to c": 0.084}, "O": {"c": 0.127, "perpendicular to c": 0.107}, "F": {"c": 0.087, "perpendicular to c": 0.246}}}, "ground_state": {"method": "r²SCAN+U", "program": "dft", "energy_above_hull_meV_per_atom": 0, "magnetic_order": "ferromagnetic", "kind_of_order_is_decided_in_this_method": false}, "notes_on_the_results": {"notes": ["The zone's boundary is listed only where a wave doubles the cell. The softest mode there has 41% of its kinetic energy on Ce, 27% on O and 19% on Ba, and moves the atoms mostly perpendicular to c.", "The forces are those of its calculated ferromagnetic order at 0 K.", "The remaining notes are on the crystal's structure and ground state.", "The magnetic order is undecided, since the lowest states are too close to rank with confidence."]}, "run_times": {"this_property": ["r²SCAN+U single point, 59 runs (spin-polarised): from 51 s (42 atoms, 72 k-points) to 42 min (84 atoms, 36 k-points) on 16 vCPUs, summing to 28 h.", "r²SCAN+U single point, 10 runs (spin-polarised): from 5.7 min (42 atoms, 72 k-points) to 38 min (84 atoms, 36 k-points) on 32 vCPUs, summing to 3.3 h.", "PBEsol+U single point, 2 runs (42 atoms, 25 k-points, spin-polarised): 41 to 52 s each on 4 vCPUs (AMD EPYC).", "PBEsol+U single point (42 atoms, 128 k-points, spin-polarised): 46 s on 16 vCPUs (AMD EPYC).", "PBEsol+U search for the lowest filling of the orbitals (42 atoms, 9 k-points, spin-polarised, light settings): 2.6 min on 4 vCPUs (AMD EPYC).", "PBEsol+U relaxation (42 atoms, 25 k-points, spin-polarised, 8 steps): 87 s on 16 vCPUs (AMD EPYC).", "PBEsol+U single point with band energies, 2 runs (42 atoms, 128 k-points, spin-polarised): 53 s (bands at 16 k-points) and 56 s (bands at 24 k-points) on 16 vCPUs (AMD EPYC).", "PBEsol+U DFPT permittivity and Born charges with their ground state (42 atoms, 25 k-points, spin-polarised): 5.5 min on 16 vCPUs (AMD EPYC).", "phonopy, phonon spectrum and thermal properties from given force constants (42 atoms): 9 s on 4 vCPUs (AMD EPYC).", "phonopy, phonon density of states from given force constants (42 atoms): 4 s on 4 vCPUs (AMD EPYC).", "phonopy, phonon dispersion from given force constants (42 atoms): 2 s on 4 vCPUs (AMD EPYC).", "Together these used 551 vCPU-hours."]}}